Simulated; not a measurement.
{"formula": "Ba3Th2HfAs6", "space_group": "C2/m", "property": "Bader charges", "method": {"name": "r²SCAN+rVV10, with Bader's analysis of the density", "program": "our DFT code", "known_error": "In our tests on over 100 crystals, our DFT code's and VASP's mean charges of an element differed by 0.01 e in the median, and by about 0.3 e at most, in perchlorates, where our DFT code's match a calculation with all the electrons."}, "notes": ["A Bader charge is not an oxidation state: in a salt it's usually smaller, and in an alloy it also counts how the atoms share the space.", "Our own script averages the atoms' charges, and gives any maximum of the density on a bond between two like atoms of a non-metal or metalloid to those atoms.", "The values leave out spin–orbit coupling.", "The remaining notes are on the crystal's structure and ground state.", "With spin–orbit coupling a gap in r²SCAN+rVV10 is usually too narrow, so it needn't be nearer the real one than the gap without."], "caution": "The crystal's structure or ground state is in some doubt; see the notes after the results.", "structure": {"cell": {"a": 7.445, "b": 12.899, "c": 7.867, "beta": 108.45}, "sites": [["Ba", "2a", 0, 0, 0], ["Ba", "4g", 0, 0.3309, 0], ["Th", "4h", 0, 0.1663, 0.5], ["Hf", "2d", 0, 0.5, 0.5], ["As", "4i", 0.2539, 0, 0.7091], ["As", "8j", 0.2271, 0.342, 0.7073]], "relaxed_in": "r²SCAN+rVV10", "starting_structure": "a calculated one from the Alexandria database"}, "values": {"mean_charges_e": {"Ba": 1.3, "Th": 2.01, "Hf": 1.9, "As": -1.64}, "mean_basin_volumes_Å3": {"Ba": 28.0, "Th": 23.5, "Hf": 15.6, "As": 35.3}}, "ground_state": {"method": "r²SCAN+rVV10", "program": "our DFT code", "energy_above_hull_meV_per_atom": 27, "magnetic_order": "none"}, "notes_on_the_results": {"notes": ["The remaining notes are on the crystal's structure and ground state.", "In r²SCAN+rVV10, a gap as narrow as this crystal's is often half the real one, or less."]}, "run_times": {"this_property": ["Our DFT code, r²SCAN+rVV10 single point with Bader charges (12 atoms, 108 k-points): 19 s on 16 vCPUs (Intel Xeon)."]}}